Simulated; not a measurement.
{"formula": "Sr(ClO4)2·4H2O", "space_group": "P-1", "property": "spin–orbit splittings at the band edges", "method": {"name": "r²SCAN with spin–orbit coupling", "program": "dft", "known_error": "In our tests on 11 semiconductors with no atom heavier than tellurium, r²SCAN's split-off energies were typically 5% under the measured ones (in Carrier and Wei, arXiv:cond-mat/0403409), while its gaps are usually too narrow, and its spin splittings have had only one test against measurement (Sakano et al., arXiv:1205.3005)."}, "notes": ["The bands, and so the gap, were made self-consistent with spin–orbit coupling, with no atom moved.", "The crystal has an inversion, which with time reversal keeps every level twofold, so no band's spins are split.", "Coordinates of k are in the reciprocal axes of the conventional cell.", "The remaining notes are on the crystal's structure and ground state.", "The gap in r²SCAN+rVV10 is typically 20 to 30% too narrow, by our tests."], "structure": {"cell": {"a": 7.034, "b": 7.36, "c": 9.736, "alpha": 87.54, "beta": 86.65, "gamma": 72.6}, "sites": [["Sr", "2i", 0.0423, 0.428, 0.226], ["H", "2i", 0.0817, 0.2169, 0.9696], ["H", "2i", 0.1503, 0.7315, 0.0271], ["H", "2i", 0.2305, 0.6694, 0.5197], ["H", "2i", 0.2468, 0.4527, 0.5117], ["H", "2i", 0.2704, 0.1425, 0.4686], ["H", "2i", 0.3463, 0.0417, 0.122], ["H", "2i", 0.4312, 0.2008, 0.3798], ["H", "2i", 0.4467, 0.1905, 0.0624], ["Cl", "2i", 0.1375, 0.0171, 0.7146], ["Cl", "2i", 0.4729, 0.6615, 0.2051], ["O", "2i", 0.0136, 0.0803, 0.2731], ["O", "2i", 0.0405, 0.6788, 0.0166], ["O", "2i", 0.0431, 0.2167, 0.682], ["O", "2i", 0.1859, 0.5685, 0.5636], ["O", "2i", 0.2386, 0.9962, 0.8416], ["O", "2i", 0.2924, 0.2466, 0.4116], ["O", "2i", 0.2797, 0.9365, 0.6021], ["O", "2i", 0.3235, 0.177, 0.1044], ["O", "2i", 0.3237, 0.42, 0.8464], ["O", "2i", 0.3822, 0.5102, 0.232], ["O", "2i", 0.3654, 0.7879, 0.0953], ["O", "2i", 0.4625, 0.7683, 0.326]], "relaxed_in": "r²SCAN+rVV10", "starting_structure": "a calculated one from the Materials Project"}, "values": {"r²SCAN_gap_without_the_coupling_eV": 6.46, "r²SCAN_gap_with_the_coupling_eV": 6.46, "valence_top_at": "zone-boundary point k = (0, 0, 0.5)", "conduction_bottom_at": "Γ", "valence_spin_splitting_meV": 0, "valence_spin_splitting_coefficient_α_eV_Å": 0, "conduction_spin_splitting_meV": 0, "conduction_spin_splitting_coefficient_α_eV_Å": 0}, "ground_state": {"method": "r²SCAN+rVV10", "program": "dft", "energy_above_hull_meV_per_atom": 34, "magnetic_order": "none"}, "notes_on_the_results": {"notes": ["Without the coupling, neither edge is a threefold level that lies clear of the other bands, so no split-off energy is given."]}, "run_times": {"this_property": ["r²SCAN single point, 2 runs (46 atoms): 10 s (24 k-points) and 23 s (90 k-points) on 16 vCPUs (AMD EPYC).", "r²SCAN single point with band energies, 2 runs (46 atoms, 24 k-points): 14 s (bands at 29 k-points) and 25 s (bands at 110 k-points) on 16 vCPUs (AMD EPYC).", "r²SCAN+SOC single point with band energies (46 atoms, 24 k-points, with a search for the band edges over many further k-points): 29 s on 16 vCPUs (AMD EPYC).", "Together these used 27 vCPU-minutes."]}}